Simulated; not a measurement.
{"material": "amorphous BeO on 4H-SiC", "family": "amorphous insulators on GaN and silicon carbide", "design": {"channel": "4H-SiC", "host": "Be", "guest": "Be", "share": 0.4, "nitrogen": 0}, "what": "one periodic stack of amorphous BeO and 4H-SiC(0001), with two interfaces", "formula": "Be71C120H24O83Si120", "method": "Quenched from the melt with the learned potential PET-MAD, and partly relaxed in r²SCAN with the channel's inner planes held. The barriers use this stack's line-up, HSE06 edges for the channel, and dielectric-dependent PBE0 edges for the vibrating glass. The channel is two mirrored halves, whose backs are capped with hydrogen and face each other across a gap.", "check_against_measurements": {"summary": "Barriers for holes were compared with 18 photoemission values from three groups, mostly of simple oxides on GaN. A change of insulator within one group's values was 0.63 eV off, against 1.03 eV for predicting no change, but among the metal oxides alone it was hardly better than predicting no change. Barriers for electrons failed the same check (1.6 eV off, no better than no change), and oxynitrides, the interface's own dipole and the other properties are unchecked.", "properties": {"barrier for holes": {"bar": "missed, with an error in a change of 0.63 eV, where 0.5 was allowed and predicting no change gives 1.03", "least_change_taken_as_resolved": "0.65 eV"}}, "failed": {"barrier for electrons": "an error in a change of 1.63 eV, against a bar of 0.50 and 1.60 for predicting no change"}}, "known_limit": "Against 12 measured cases on GaN and SiC, ten of this method's conduction edges were within about 0.8 eV, as often high as low. MgO's was about 3 eV too low, and that of an oxide of Al and Ti 1.5 eV too high. So a change in the barrier for electrons between insulators was no better than predicting none.", "caveats": ["By our own rule, a cell is partly crystallised if its cations' strongest Bragg peak is over half a perfect crystal's. Glassy ones have 0.15 to 0.4 of it, and some lie between.", "The hybrid's gaps of these glasses can miss those of real films by about 2 eV either way. Silica's is 9.9 eV against a measured 8.9 (Afanas'ev and Stesmans, 2000), and MgO's barriers on GaN are 2.3 eV for holes and 0.1 for electrons, against a measured 1.2 and 2.8 (Supardan and colleagues, 2019)."], "quench_ps": 13.8, "partly_crystallised": false, "strongest_bragg_peak_of_the_cations": 0.134, "barriers_ev": {"electrons": 2.688, "holes": 2.509}, "r2scan_gap_at_one_k_point_ev": 2.053, "largest_force_left_ev_angstrom": 0.116, "structure_from_learned_potential": {"lattice_angstrom": [[9.228, 5.328, 0.0], [-9.228, 5.328, 0.0], [0.0, 0.0, 43.72]], "sites_fractional": [["Si", 0.995, 0.497, 0.6274], ["Si", 0.1718, 0.836, 0.625], ["Si", 0.0105, 0.005, 0.6263], ["Si", 0.1683, 0.3356, 0.6245], ["Si", 0.3364, 0.6719, 0.6272], ["Si", 0.3342, 0.1687, 0.6238], ["Si", 0.5021, 0.503, 0.6275], ["Si", 0.6734, 0.8419, 0.6277], ["Si", 0.498, 0.0007, 0.6254], ["Si", 0.6567, 0.3284, 0.6286], ["Si", 0.8458, 0.6749, 0.6274], ["Si", 0.8354, 0.1699, 0.6257], ["C", 0.1649, 0.6643, 0.613], ["C", 0.335, 0.0019, 0.6104], ["C", 0.1693, 0.1705, 0.6105], ["C", 0.336, 0.505, 0.6129], ["C", 0.5043, 0.8365, 0.6125], ["C", 0.5005, 0.3366, 0.6117], ["C", 0.6732, 0.6728, 0.6147], ["C", 0.84, 0.0047, 0.613], ["C", 0.6664, 0.1681, 0.6128], ["C", 0.8284, 0.4983, 0.614], ["C", 0.0059, 0.8381, 0.6113], ["C", 0.0004, 0.336, 0.6122], ["Si", 0.166, 0.6656, 0.5694], ["Si", 0.3335, 0.0001, 0.5682], ["Si", 0.1668, 0.1669, 0.5682], ["Si", 0.334, 0.5012, 0.5693], ["Si", 0.5009, 0.8338, 0.5692], ["Si", 0.5006, 0.3342, 0.5689], ["Si", 0.668, 0.668, 0.5701], ["Si", 0.8344, 0.0005, 0.5693], ["Si", 0.6663, 0.1672, 0.5692], ["Si", 0.8317, 0.4993, 0.5699], ["Si", 0.0008, 0.8341, 0.5687], ["Si", 0.9999, 0.334, 0.5689], ["C", 0.1667, 0.5, 0.5549], ["C", 0.3333, 0.8333, 0.5549], ["C", 0.1667, 1.0, 0.5549], ["C", 0.3333, 0.3333, 0.5549], ["C", 0.5, 0.6667, 0.5549], ["C", 0.5, 0.1667, 0.5549], ["C", 0.6667, 0.5, 0.5549], ["C", 0.8333, 0.8333, 0.5549], ["C", 0.6667, 1.0, 0.5549], ["C", 0.8333, 0.3333, 0.5549], ["C", 0.0, 0.6667, 0.5549], ["C", 0.0, 0.1667, 0.5549], ["Si", 0.1667, 0.5, 0.5116], ["Si", 0.3333, 0.8333, 0.5116], ["Si", 0.1667, 1.0, 0.5116], ["Si", 0.3333, 0.3333, 0.5116], ["Si", 0.5, 0.6667, 0.5116], ["Si", 0.5, 0.1667, 0.5116], ["Si", 0.6667, 0.5, 0.5116], ["Si", 0.8333, 0.8333, 0.5116], ["Si", 0.6667, 1.0, 0.5116], ["Si", 0.8333, 0.3333, 0.5116], ["Si", 0.0, 0.6667, 0.5116], ["Si", 0.0, 0.1667, 0.5116], ["C", 0.1667, 0.6667, 0.4972], ["C", 0.3333, 0.0, 0.4972], ["C", 0.1667, 0.1667, 0.4972], ["C", 0.3333, 0.5, 0.4972], ["C", 0.5, 0.8333, 0.4972], ["C", 0.5, 0.3333, 0.4972], ["C", 0.6667, 0.6667, 0.4972], ["C", 0.8333, 0.0, 0.4972], ["C", 0.6667, 0.1667, 0.4972], ["C", 0.8333, 0.5, 0.4972], ["C", 0.0, 0.8333, 0.4972], ["C", 0.0, 0.3333, 0.4972], ["Si", 0.1667, 0.6667, 0.454], ["Si", 0.3333, 0.0, 0.454], ["Si", 0.1667, 0.1667, 0.454], ["Si", 0.3333, 0.5, 0.454], ["Si", 0.5, 0.8333, 0.454], ["Si", 0.5, 0.3333, 0.454], ["Si", 0.6667, 0.6667, 0.454], ["Si", 0.8333, 0.0, 0.454], ["Si", 0.6667, 0.1667, 0.454], ["Si", 0.8333, 0.5, 0.454], ["Si", 0.0, 0.8333, 0.454], ["Si", 0.0, 0.3333, 0.454], ["C", 1.0, 0.5, 0.4398], ["C", 0.1667, 0.8333, 0.4398], ["C", 0.0, 0.0, 0.4398], ["C", 0.1667, 0.3333, 0.4398], ["C", 0.3333, 0.6667, 0.4398], ["C", 0.3333, 0.1667, 0.4398], ["C", 0.5, 0.5, 0.4398], ["C", 0.6667, 0.8333, 0.4398], ["C", 0.5, 1.0, 0.4398], ["C", 0.6667, 0.3333, 0.4398], ["C", 0.8333, 0.6667, 0.4398], ["C", 0.8333, 0.1667, 0.4398], ["Si", 1.0, 0.5, 0.3965], ["Si", 0.1667, 0.8333, 0.3965], ["Si", 0.0, 0.0, 0.3965], ["Si", 0.1667, 0.3333, 0.3965], ["Si", 0.3333, 0.6667, 0.3965], ["Si", 0.3333, 0.1667, 0.3965], ["Si", 0.5, 0.5, 0.3965], ["Si", 0.6667, 0.8333, 0.3965], ["Si", 0.5, 1.0, 0.3965], ["Si", 0.6667, 0.3333, 0.3965], ["Si", 0.8333, 0.6667, 0.3965], ["Si", 0.8333, 0.1667, 0.3965], ["C", 0.1667, 0.6667, 0.382], ["C", 0.3333, 0.0, 0.382], ["C", 0.1667, 0.1667, 0.382], ["C", 0.3333, 0.5, 0.382], ["C", 0.5, 0.8333, 0.382], ["C", 0.5, 0.3333, 0.382], ["C", 0.6667, 0.6667, 0.382], ["C", 0.8333, 0.0, 0.382], ["C", 0.6667, 0.1667, 0.382], ["C", 0.8333, 0.5, 0.382], ["C", 0.0, 0.8333, 0.382], ["C", 0.0, 0.3333, 0.382], ["H", 0.1667, 0.6667, 0.3576], ["H", 0.3333, 0.0, 0.3576], ["H", 0.1667, 0.1667, 0.3576], ["H", 0.3333, 0.5, 0.3576], ["H", 0.5, 0.8333, 0.3576], ["H", 0.5, 0.3333, 0.3576], ["H", 0.6667, 0.6667, 0.3576], ["H", 0.8333, 0.0, 0.3576], ["H", 0.6667, 0.1667, 0.3576], ["H", 0.8333, 0.5, 0.3576], ["H", 0.0, 0.8333, 0.3576], ["H", 0.0, 0.3333, 0.3576], ["Si", 0.9998, 0.4999, 0.9995], ["Si", 0.1659, 0.8299, 0.0], ["Si", 0.9959, 0.9948, 0.9993], ["Si", 0.1677, 0.3275, 0.9987], ["Si", 0.3262, 0.6597, 0.0004], ["Si", 0.335, 0.1662, 0.9984], ["Si", 0.4985, 0.5024, 0.0003], ["Si", 0.663, 0.8318, 0.0014], ["Si", 0.4985, 0.0001, 0.9998], ["Si", 0.6651, 0.3401, 0.9989], ["Si", 0.8308, 0.6678, 0.0011], ["Si", 0.8273, 0.1696, 0.9969], ["C", 0.1632, 0.6645, 0.0155], ["C", 0.332, 0.9996, 0.0136], ["C", 0.1656, 0.1614, 0.0131], ["C", 0.3303, 0.4958, 0.0144], ["C", 0.4959, 0.8314, 0.0138], ["C", 0.4976, 0.3338, 0.014], ["C", 0.6647, 0.6669, 0.0159], ["C", 0.8316, 0.0027, 0.0133], ["C", 0.664, 0.1702, 0.0135], ["C", 0.8332, 0.5008, 0.0139], ["C", 0.9996, 0.832, 0.0144], ["C", 0.9995, 0.3312, 0.0121], ["Si", 0.1657, 0.6661, 0.0579], ["Si", 0.3331, 0.0002, 0.0572], ["Si", 0.1666, 0.1656, 0.057], ["Si", 0.3327, 0.499, 0.0575], ["Si", 0.4992, 0.833, 0.0574], ["Si", 0.4995, 0.3331, 0.0573], ["Si", 0.6662, 0.6666, 0.0582], ["Si", 0.8334, 0.0012, 0.057], ["Si", 0.6665, 0.1677, 0.057], ["Si", 0.8334, 0.5, 0.0574], ["Si", 0.0, 0.8331, 0.0576], ["Si", 0.9999, 0.3327, 0.0566], ["C", 0.1667, 0.5, 0.0719], ["C", 0.3333, 0.8333, 0.0719], ["C", 0.1667, 1.0, 0.0719], ["C", 0.3333, 0.3333, 0.0719], ["C", 0.5, 0.6667, 0.0719], ["C", 0.5, 0.1667, 0.0719], ["C", 0.6667, 0.5, 0.0719], ["C", 0.8333, 0.8333, 0.0719], ["C", 0.6667, 1.0, 0.0719], ["C", 0.8333, 0.3333, 0.0719], ["C", 0.0, 0.6667, 0.0719], ["C", 0.0, 0.1667, 0.0719], ["Si", 0.1667, 0.5, 0.1152], ["Si", 0.3333, 0.8333, 0.1152], ["Si", 0.1667, 1.0, 0.1152], ["Si", 0.3333, 0.3333, 0.1152], ["Si", 0.5, 0.6667, 0.1152], ["Si", 0.5, 0.1667, 0.1152], ["Si", 0.6667, 0.5, 0.1152], ["Si", 0.8333, 0.8333, 0.1152], ["Si", 0.6667, 1.0, 0.1152], ["Si", 0.8333, 0.3333, 0.1152], ["Si", 0.0, 0.6667, 0.1152], ["Si", 0.0, 0.1667, 0.1152], ["C", 0.1667, 0.6667, 0.1296], ["C", 0.3333, 0.0, 0.1296], ["C", 0.1667, 0.1667, 0.1296], ["C", 0.3333, 0.5, 0.1296], ["C", 0.5, 0.8333, 0.1296], ["C", 0.5, 0.3333, 0.1296], ["C", 0.6667, 0.6667, 0.1296], ["C", 0.8333, 0.0, 0.1296], ["C", 0.6667, 0.1667, 0.1296], ["C", 0.8333, 0.5, 0.1296], ["C", 0.0, 0.8333, 0.1296], ["C", 0.0, 0.3333, 0.1296], ["Si", 0.1667, 0.6667, 0.1728], ["Si", 0.3333, 0.0, 0.1728], ["Si", 0.1667, 0.1667, 0.1728], ["Si", 0.3333, 0.5, 0.1728], ["Si", 0.5, 0.8333, 0.1728], ["Si", 0.5, 0.3333, 0.1728], ["Si", 0.6667, 0.6667, 0.1728], ["Si", 0.8333, 0.0, 0.1728], ["Si", 0.6667, 0.1667, 0.1728], ["Si", 0.8333, 0.5, 0.1728], ["Si", 0.0, 0.8333, 0.1728], ["Si", 0.0, 0.3333, 0.1728], ["C", 1.0, 0.5, 0.187], ["C", 0.1667, 0.8333, 0.187], ["C", 0.0, 0.0, 0.187], ["C", 0.1667, 0.3333, 0.187], ["C", 0.3333, 0.6667, 0.187], ["C", 0.3333, 0.1667, 0.187], ["C", 0.5, 0.5, 0.187], ["C", 0.6667, 0.8333, 0.187], ["C", 0.5, 1.0, 0.187], ["C", 0.6667, 0.3333, 0.187], ["C", 0.8333, 0.6667, 0.187], ["C", 0.8333, 0.1667, 0.187], ["Si", 1.0, 0.5, 0.2304], ["Si", 0.1667, 0.8333, 0.2304], ["Si", 0.0, 0.0, 0.2304], ["Si", 0.1667, 0.3333, 0.2304], ["Si", 0.3333, 0.6667, 0.2304], ["Si", 0.3333, 0.1667, 0.2304], ["Si", 0.5, 0.5, 0.2304], ["Si", 0.6667, 0.8333, 0.2304], ["Si", 0.5, 1.0, 0.2304], ["Si", 0.6667, 0.3333, 0.2304], ["Si", 0.8333, 0.6667, 0.2304], ["Si", 0.8333, 0.1667, 0.2304], ["C", 0.1667, 0.6667, 0.2448], ["C", 0.3333, 0.0, 0.2448], ["C", 0.1667, 0.1667, 0.2448], ["C", 0.3333, 0.5, 0.2448], ["C", 0.5, 0.8333, 0.2448], ["C", 0.5, 0.3333, 0.2448], ["C", 0.6667, 0.6667, 0.2448], ["C", 0.8333, 0.0, 0.2448], ["C", 0.6667, 0.1667, 0.2448], ["C", 0.8333, 0.5, 0.2448], ["C", 0.0, 0.8333, 0.2448], ["C", 0.0, 0.3333, 0.2448], ["H", 0.1667, 0.6667, 0.2693], ["H", 0.3333, 0.0, 0.2693], ["H", 0.1667, 0.1667, 0.2693], ["H", 0.3333, 0.5, 0.2693], ["H", 0.5, 0.8333, 0.2693], ["H", 0.5, 0.3333, 0.2693], ["H", 0.6667, 0.6667, 0.2693], ["H", 0.8333, 0.0, 0.2693], ["H", 0.6667, 0.1667, 0.2693], ["H", 0.8333, 0.5, 0.2693], ["H", 0.0, 0.8333, 0.2693], ["H", 0.0, 0.3333, 0.2693], ["Be", 0.5946, 0.4335, 0.7526], ["Be", 0.2142, 0.5181, 0.7445], ["O", 0.3456, 0.1666, 0.9598], ["O", 0.8274, 0.8531, 0.9171], ["O", 0.2663, 0.9234, 0.7617], ["O", 0.3334, 0.9928, 0.9125], ["Be", 0.3776, 0.8647, 0.8415], ["O", 0.4672, 0.8821, 0.7759], ["O", 0.9577, 0.5017, 0.7582], ["Be", 0.3753, 0.6233, 0.8511], ["O", 0.2721, 0.6076, 0.8768], ["O", 0.1823, 0.3069, 0.9617], ["O", 0.8122, 0.3142, 0.8045], ["O", 0.0603, 0.375, 0.9152], ["Be", 0.2028, 0.0115, 0.8977], ["O", 0.7296, 0.1112, 0.769], ["Be", 0.8108, 0.1473, 0.734], ["Be", 0.2113, 0.3851, 0.6938], ["O", 0.5319, 0.6741, 0.7079], ["O", 0.1961, 0.3863, 0.7626], ["Be", 0.7627, 0.7698, 0.8455], ["Be", 0.1556, 0.6458, 0.8837], ["O", 0.7006, 0.872, 0.8629], ["Be", 0.3111, 0.4069, 0.8791], ["O", 0.8101, 0.6736, 0.9638], ["O", 0.6718, 0.8285, 0.964], ["O", 0.2304, 0.2603, 0.7068], ["O", 0.4166, 0.0793, 0.7116], ["Be", 0.0574, 0.8652, 0.6785], ["Be", 0.6299, 0.9655, 0.8542], ["Be", 0.538, 0.5073, 0.836], ["O", 0.6909, 0.8763, 0.6653], ["O", 0.6187, 0.2966, 0.6663], ["Be", 0.0097, 0.9547, 0.9267], ["Be", 0.6824, 0.7937, 0.6969], ["O", 0.9883, 0.1857, 0.7979], ["Be", 0.6669, 0.532, 0.9499], ["Be", 0.3884, 0.7097, 0.7915], ["O", 0.1722, 0.8109, 0.963], ["O", 0.4192, 0.3412, 0.7675], ["Be", 0.9135, 0.4707, 0.793], ["Be", 0.4337, 0.2596, 0.7961], ["Be", 0.8102, 0.359, 0.88], ["Be", 0.3313, 0.8191, 0.7503], ["O", 0.3438, 0.702, 0.664], ["O", 0.5025, 0.1502, 0.7988], ["Be", 0.1683, 0.6559, 0.9527], ["O", 0.2975, 0.6388, 0.9642], ["O", 0.4904, 0.9664, 0.8649], ["O", 0.6653, 0.0198, 0.7128], ["Be", 0.6339, 0.9421, 0.7719], ["O", 0.6739, 0.3408, 0.7555], ["Be", 0.6884, 0.3243, 0.93], ["O", 0.9013, 0.941, 0.8221], ["Be", 0.19, 0.3868, 0.9314], ["Be", 0.3503, 0.4409, 0.7753], ["Be", 0.3563, 0.2678, 0.7337], ["O", 0.7026, 0.8397, 0.7736], ["Be", 0.1113, 0.1551, 0.7299], ["O", 0.7516, 0.0864, 0.8324], ["Be", 0.9545, 0.8562, 0.7321], ["Be", 0.8132, 0.8237, 0.9527], ["O", 0.1771, 0.0394, 0.864], ["O", 0.6629, 0.5962, 0.761], ["O", 0.0887, 0.7117, 0.8633], ["Be", 0.6683, 0.2304, 0.7793], ["Be", 0.7875, 0.9587, 0.8969], ["O", 0.8988, 0.6978, 0.6638], ["O", 0.0479, 0.011, 0.6635], ["Be", 0.3854, 0.9772, 0.7898], ["O", 0.9624, 0.4735, 0.6653], ["Be", 0.7978, 0.2583, 0.8402], ["Be", 0.2585, 0.2324, 0.9389], ["O", 0.9786, 0.8911, 0.767], ["O", 0.0661, 0.8523, 0.9102], ["O", 0.3296, 0.1646, 0.6614], ["Be", 0.0433, 0.0882, 0.8116], ["Be", 0.759, 0.6976, 0.9003], ["Be", 0.2151, 0.0122, 0.8328], ["O", 0.8411, 0.7214, 0.8696], ["Be", 0.4864, 0.0423, 0.8954], ["Be", 0.9515, 0.4025, 0.9328], ["O", 0.9725, 0.1532, 0.7379], ["O", 0.3319, 0.399, 0.9158], ["Be", 0.6074, 0.6531, 0.7892], ["Be", 0.8438, 0.0126, 0.8477], ["Be", 0.5116, 0.5239, 0.6981], ["Be", 0.4507, 0.1358, 0.678], ["O", 0.2707, 0.8994, 0.8228], ["O", 0.5015, 0.3528, 0.8248], ["Be", 0.8971, 0.568, 0.6816], ["Be", 0.996, 0.7685, 0.8793], ["O", 0.2437, 0.6577, 0.7629], ["Be", 0.8585, 0.8852, 0.7881], ["Be", 0.8823, 0.3176, 0.6843], ["Be", 0.4871, 0.5433, 0.9266], ["Be", 0.6624, 0.0853, 0.9401], ["O", 0.3755, 0.824, 0.7131], ["Be", 0.1947, 0.8419, 0.9267], ["O", 0.4745, 0.9983, 0.6629], ["O", 0.9731, 0.962, 0.9624], ["O", 0.5005, 0.5015, 0.6638], ["Be", 0.7218, 0.0261, 0.681], ["Be", 0.5046, 0.9921, 0.7126], ["Be", 0.1241, 0.7315, 0.8292], ["O", 0.8512, 0.2951, 0.7172], ["Be", 0.1028, 0.1349, 0.8795], ["O", 0.0884, 0.883, 0.7127], ["Be", 0.0908, 0.6253, 0.7725], ["O", 0.6677, 0.3766, 0.9616], ["Be", 0.0274, 0.3011, 0.8808], ["O", 0.1608, 0.3129, 0.6614], ["O", 0.3859, 0.7367, 0.827], ["Be", 0.3833, 0.6767, 0.7007], ["O", 0.1861, 0.0817, 0.8045], ["O", 0.4388, 0.597, 0.785], ["O", 0.9258, 0.3406, 0.8629], ["O", 0.2485, 0.5236, 0.7101], ["O", 0.6418, 0.5589, 0.9156], ["O", 0.1477, 0.1104, 0.9157], ["O", 0.5031, 0.0105, 0.9622], ["O", 0.6615, 0.6516, 0.8222], ["O", 0.013, 0.5116, 0.9617], ["Be", 0.8245, 0.4125, 0.7358], ["Be", 0.0481, 0.2505, 0.7669], ["Be", 0.1929, 0.1764, 0.6745], ["O", 0.5137, 0.5117, 0.9633], ["O", 0.5818, 0.1688, 0.9196], ["O", 0.0396, 0.6211, 0.8054], ["Be", 0.151, 0.9932, 0.7728], ["O", 0.2147, 0.1089, 0.7448], ["Be", 0.3372, 0.6711, 0.9087], ["O", 0.163, 0.293, 0.8679], ["O", 0.4289, 0.5164, 0.8566], ["O", 0.5158, 0.3956, 0.7155], ["Be", 0.4317, 0.0901, 0.9417], ["Be", 0.7017, 0.7366, 0.7454], ["O", 0.4805, 0.6889, 0.9188], ["Be", 0.3262, 0.8361, 0.6776], ["O", 0.1849, 0.8405, 0.6626], ["O", 0.8305, 0.4062, 0.9133], ["Be", 0.596, 0.8289, 0.9329], ["Be", 0.5726, 0.2647, 0.8327], ["O", 0.6661, 0.9773, 0.9162], ["O", 0.8044, 0.813, 0.7177], ["Be", 0.2519, 0.9929, 0.7289], ["Be", 0.641, 0.3904, 0.6974], ["O", 0.204, 0.7008, 0.9174], ["O", 0.8071, 0.183, 0.96], ["O", 0.8288, 0.1723, 0.6637], ["O", 0.6777, 0.2835, 0.8571], ["O", 0.9299, 0.083, 0.8786], ["Be", 0.8312, 0.1663, 0.7999], ["O", 0.7953, 0.4978, 0.7071]]}, "structure_after_r2scan": {"lattice_angstrom": [[9.228, 5.328, 0.0], [-9.228, 5.328, 0.0], [0.0, 0.0, 43.72]], "sites_fractional": [["Si", 0.9952, 0.496, 0.6276], ["Si", 0.1716, 0.8348, 0.6254], ["Si", 0.0101, 0.0039, 0.6268], ["Si", 0.1683, 0.3345, 0.6249], ["Si", 0.3366, 0.6708, 0.6274], ["Si", 0.3348, 0.168, 0.6243], ["Si", 0.5019, 0.5015, 0.628], ["Si", 0.6733, 0.8398, 0.6282], ["Si", 0.4985, 0.9997, 0.6257], ["Si", 0.6577, 0.3281, 0.6289], ["Si", 0.8453, 0.6736, 0.6278], ["Si", 0.8353, 0.1684, 0.6259], ["C", 0.1652, 0.6637, 0.6131], ["C", 0.3352, 0.0011, 0.6107], ["C", 0.1694, 0.1695, 0.6108], ["C", 0.3359, 0.5038, 0.6131], ["C", 0.5046, 0.8355, 0.6127], ["C", 0.5009, 0.3357, 0.612], ["C", 0.6729, 0.6712, 0.615], ["C", 0.8396, 0.0032, 0.6132], ["C", 0.6669, 0.1674, 0.613], ["C", 0.8292, 0.498, 0.6141], ["C", 0.0057, 0.8371, 0.6116], ["C", 0.0005, 0.3348, 0.6123], ["Si", 0.1659, 0.6654, 0.5695], ["Si", 0.3335, 0.0, 0.5684], ["Si", 0.1669, 0.1667, 0.5684], ["Si", 0.334, 0.501, 0.5695], ["Si", 0.5011, 0.8336, 0.5694], ["Si", 0.5006, 0.334, 0.5692], ["Si", 0.668, 0.6676, 0.5703], ["Si", 0.8345, 0.0003, 0.5695], ["Si", 0.6663, 0.167, 0.5694], ["Si", 0.8316, 0.4992, 0.57], ["Si", 0.0009, 0.8341, 0.5689], ["Si", 0.9999, 0.3338, 0.569], ["C", 0.1667, 0.5, 0.5549], ["C", 0.3333, 0.8333, 0.5549], ["C", 0.1667, 1.0, 0.5549], ["C", 0.3333, 0.3333, 0.5549], ["C", 0.5, 0.6667, 0.5549], ["C", 0.5, 0.1667, 0.5549], ["C", 0.6667, 0.5, 0.5549], ["C", 0.8333, 0.8333, 0.5549], ["C", 0.6667, 1.0, 0.5549], ["C", 0.8333, 0.3333, 0.5549], ["C", 0.0, 0.6667, 0.5549], ["C", 0.0, 0.1667, 0.5549], ["Si", 0.1667, 0.5, 0.5116], ["Si", 0.3333, 0.8333, 0.5116], ["Si", 0.1667, 1.0, 0.5116], ["Si", 0.3333, 0.3333, 0.5116], ["Si", 0.5, 0.6667, 0.5116], ["Si", 0.5, 0.1667, 0.5116], ["Si", 0.6667, 0.5, 0.5116], ["Si", 0.8333, 0.8333, 0.5116], ["Si", 0.6667, 1.0, 0.5116], ["Si", 0.8333, 0.3333, 0.5116], ["Si", 0.0, 0.6667, 0.5116], ["Si", 0.0, 0.1667, 0.5116], ["C", 0.1667, 0.6667, 0.4972], ["C", 0.3333, 0.0, 0.4972], ["C", 0.1667, 0.1667, 0.4972], ["C", 0.3333, 0.5, 0.4972], ["C", 0.5, 0.8333, 0.4972], ["C", 0.5, 0.3333, 0.4972], ["C", 0.6667, 0.6667, 0.4972], ["C", 0.8333, 0.0, 0.4972], ["C", 0.6667, 0.1667, 0.4972], ["C", 0.8333, 0.5, 0.4972], ["C", 0.0, 0.8333, 0.4972], ["C", 0.0, 0.3333, 0.4972], ["Si", 0.1667, 0.6667, 0.454], ["Si", 0.3333, 0.0, 0.454], ["Si", 0.1667, 0.1667, 0.454], ["Si", 0.3333, 0.5, 0.454], ["Si", 0.5, 0.8333, 0.454], ["Si", 0.5, 0.3333, 0.454], ["Si", 0.6667, 0.6667, 0.454], ["Si", 0.8333, 0.0, 0.454], ["Si", 0.6667, 0.1667, 0.454], ["Si", 0.8333, 0.5, 0.454], ["Si", 0.0, 0.8333, 0.454], ["Si", 0.0, 0.3333, 0.454], ["C", 1.0, 0.5, 0.4398], ["C", 0.1667, 0.8333, 0.4398], ["C", 0.0, 0.0, 0.4398], ["C", 0.1667, 0.3333, 0.4398], ["C", 0.3333, 0.6667, 0.4398], ["C", 0.3333, 0.1667, 0.4398], ["C", 0.5, 0.5, 0.4398], ["C", 0.6667, 0.8333, 0.4398], ["C", 0.5, 1.0, 0.4398], ["C", 0.6667, 0.3333, 0.4398], ["C", 0.8333, 0.6667, 0.4398], ["C", 0.8333, 0.1667, 0.4398], ["Si", 1.0, 0.5, 0.3965], ["Si", 0.1667, 0.8333, 0.3965], ["Si", 0.0, 0.0, 0.3965], ["Si", 0.1667, 0.3333, 0.3965], ["Si", 0.3333, 0.6667, 0.3965], ["Si", 0.3333, 0.1667, 0.3965], ["Si", 0.5, 0.5, 0.3965], ["Si", 0.6667, 0.8333, 0.3965], ["Si", 0.5, 1.0, 0.3965], ["Si", 0.6667, 0.3333, 0.3965], ["Si", 0.8333, 0.6667, 0.3965], ["Si", 0.8333, 0.1667, 0.3965], ["C", 0.1667, 0.6667, 0.382], ["C", 0.3333, 0.0, 0.382], ["C", 0.1667, 0.1667, 0.382], ["C", 0.3333, 0.5, 0.382], ["C", 0.5, 0.8333, 0.382], ["C", 0.5, 0.3333, 0.382], ["C", 0.6667, 0.6667, 0.382], ["C", 0.8333, 0.0, 0.382], ["C", 0.6667, 0.1667, 0.382], ["C", 0.8333, 0.5, 0.382], ["C", 0.0, 0.8333, 0.382], ["C", 0.0, 0.3333, 0.382], ["H", 0.1667, 0.6667, 0.3576], ["H", 0.3333, 0.0, 0.3576], ["H", 0.1667, 0.1667, 0.3576], ["H", 0.3333, 0.5, 0.3576], ["H", 0.5, 0.8333, 0.3576], ["H", 0.5, 0.3333, 0.3576], ["H", 0.6667, 0.6667, 0.3576], ["H", 0.8333, 0.0, 0.3576], ["H", 0.6667, 0.1667, 0.3576], ["H", 0.8333, 0.5, 0.3576], ["H", 0.0, 0.8333, 0.3576], ["H", 0.0, 0.3333, 0.3576], ["Si", 0.9988, 0.4972, 0.9999], ["Si", 0.1652, 0.8278, 0.0003], ["Si", 0.9953, 0.9931, 0.9998], ["Si", 0.167, 0.3258, 0.9992], ["Si", 0.3262, 0.6583, 0.0008], ["Si", 0.3345, 0.1642, 0.999], ["Si", 0.4973, 0.5005, 0.0009], ["Si", 0.6622, 0.8301, 0.0018], ["Si", 0.498, 0.9983, 0.0002], ["Si", 0.6642, 0.3377, 0.9994], ["Si", 0.8299, 0.6658, 0.0016], ["Si", 0.8265, 0.1677, 0.9974], ["C", 0.1626, 0.6627, 0.0157], ["C", 0.3313, 0.9975, 0.0138], ["C", 0.1649, 0.1597, 0.0134], ["C", 0.3296, 0.4945, 0.0148], ["C", 0.4955, 0.83, 0.0141], ["C", 0.497, 0.3321, 0.0143], ["C", 0.6639, 0.6654, 0.0162], ["C", 0.8311, 0.0013, 0.0134], ["C", 0.6633, 0.1683, 0.0138], ["C", 0.8327, 0.499, 0.0141], ["C", 0.9992, 0.8303, 0.0146], ["C", 0.9988, 0.3292, 0.0124], ["Si", 0.1655, 0.6657, 0.0579], ["Si", 0.3329, 0.9998, 0.0573], ["Si", 0.1664, 0.1651, 0.0571], ["Si", 0.3325, 0.4987, 0.0576], ["Si", 0.499, 0.8327, 0.0575], ["Si", 0.4993, 0.3327, 0.0574], ["Si", 0.666, 0.6663, 0.0583], ["Si", 0.8333, 0.001, 0.057], ["Si", 0.6662, 0.1674, 0.0571], ["Si", 0.8334, 0.4998, 0.0575], ["Si", 0.0, 0.8327, 0.0576], ["Si", 0.9998, 0.3323, 0.0567], ["C", 0.1667, 0.5, 0.0719], ["C", 0.3333, 0.8333, 0.0719], ["C", 0.1667, 1.0, 0.0719], ["C", 0.3333, 0.3333, 0.0719], ["C", 0.5, 0.6667, 0.0719], ["C", 0.5, 0.1667, 0.0719], ["C", 0.6667, 0.5, 0.0719], ["C", 0.8333, 0.8333, 0.0719], ["C", 0.6667, 1.0, 0.0719], ["C", 0.8333, 0.3333, 0.0719], ["C", 0.0, 0.6667, 0.0719], ["C", 0.0, 0.1667, 0.0719], ["Si", 0.1667, 0.5, 0.1152], ["Si", 0.3333, 0.8333, 0.1152], ["Si", 0.1667, 1.0, 0.1152], ["Si", 0.3333, 0.3333, 0.1152], ["Si", 0.5, 0.6667, 0.1152], ["Si", 0.5, 0.1667, 0.1152], ["Si", 0.6667, 0.5, 0.1152], ["Si", 0.8333, 0.8333, 0.1152], ["Si", 0.6667, 1.0, 0.1152], ["Si", 0.8333, 0.3333, 0.1152], ["Si", 0.0, 0.6667, 0.1152], ["Si", 0.0, 0.1667, 0.1152], ["C", 0.1667, 0.6667, 0.1296], ["C", 0.3333, 0.0, 0.1296], ["C", 0.1667, 0.1667, 0.1296], ["C", 0.3333, 0.5, 0.1296], ["C", 0.5, 0.8333, 0.1296], ["C", 0.5, 0.3333, 0.1296], ["C", 0.6667, 0.6667, 0.1296], ["C", 0.8333, 0.0, 0.1296], ["C", 0.6667, 0.1667, 0.1296], ["C", 0.8333, 0.5, 0.1296], ["C", 0.0, 0.8333, 0.1296], ["C", 0.0, 0.3333, 0.1296], ["Si", 0.1667, 0.6667, 0.1728], ["Si", 0.3333, 0.0, 0.1728], ["Si", 0.1667, 0.1667, 0.1728], ["Si", 0.3333, 0.5, 0.1728], ["Si", 0.5, 0.8333, 0.1728], ["Si", 0.5, 0.3333, 0.1728], ["Si", 0.6667, 0.6667, 0.1728], ["Si", 0.8333, 0.0, 0.1728], ["Si", 0.6667, 0.1667, 0.1728], ["Si", 0.8333, 0.5, 0.1728], ["Si", 0.0, 0.8333, 0.1728], ["Si", 0.0, 0.3333, 0.1728], ["C", 1.0, 0.5, 0.187], ["C", 0.1667, 0.8333, 0.187], ["C", 0.0, 0.0, 0.187], ["C", 0.1667, 0.3333, 0.187], ["C", 0.3333, 0.6667, 0.187], ["C", 0.3333, 0.1667, 0.187], ["C", 0.5, 0.5, 0.187], ["C", 0.6667, 0.8333, 0.187], ["C", 0.5, 1.0, 0.187], ["C", 0.6667, 0.3333, 0.187], ["C", 0.8333, 0.6667, 0.187], ["C", 0.8333, 0.1667, 0.187], ["Si", 1.0, 0.5, 0.2304], ["Si", 0.1667, 0.8333, 0.2304], ["Si", 0.0, 0.0, 0.2304], ["Si", 0.1667, 0.3333, 0.2304], ["Si", 0.3333, 0.6667, 0.2304], ["Si", 0.3333, 0.1667, 0.2304], ["Si", 0.5, 0.5, 0.2304], ["Si", 0.6667, 0.8333, 0.2304], ["Si", 0.5, 1.0, 0.2304], ["Si", 0.6667, 0.3333, 0.2304], ["Si", 0.8333, 0.6667, 0.2304], ["Si", 0.8333, 0.1667, 0.2304], ["C", 0.1667, 0.6667, 0.2448], ["C", 0.3333, 0.0, 0.2448], ["C", 0.1667, 0.1667, 0.2448], ["C", 0.3333, 0.5, 0.2448], ["C", 0.5, 0.8333, 0.2448], ["C", 0.5, 0.3333, 0.2448], ["C", 0.6667, 0.6667, 0.2448], ["C", 0.8333, 0.0, 0.2448], ["C", 0.6667, 0.1667, 0.2448], ["C", 0.8333, 0.5, 0.2448], ["C", 0.0, 0.8333, 0.2448], ["C", 0.0, 0.3333, 0.2448], ["H", 0.1667, 0.6667, 0.2693], ["H", 0.3333, 0.0, 0.2693], ["H", 0.1667, 0.1667, 0.2693], ["H", 0.3333, 0.5, 0.2693], ["H", 0.5, 0.8333, 0.2693], ["H", 0.5, 0.3333, 0.2693], ["H", 0.6667, 0.6667, 0.2693], ["H", 0.8333, 0.0, 0.2693], ["H", 0.6667, 0.1667, 0.2693], ["H", 0.8333, 0.5, 0.2693], ["H", 0.0, 0.8333, 0.2693], ["H", 0.0, 0.3333, 0.2693], ["Be", 0.5979, 0.4305, 0.7544], ["Be", 0.2152, 0.5181, 0.7443], ["O", 0.3451, 0.1624, 0.9602], ["O", 0.8248, 0.8475, 0.9178], ["O", 0.2739, 0.9256, 0.762], ["O", 0.3316, 0.9867, 0.9128], ["Be", 0.3763, 0.8601, 0.8418], ["O", 0.4725, 0.8795, 0.7766], ["O", 0.9627, 0.4901, 0.7589], ["Be", 0.3685, 0.6146, 0.8513], ["O", 0.267, 0.598, 0.8774], ["O", 0.181, 0.302, 0.9623], ["O", 0.8109, 0.3097, 0.8054], ["O", 0.0538, 0.3618, 0.9157], ["Be", 0.2009, 0.0046, 0.898], ["O", 0.7345, 0.1085, 0.7694], ["Be", 0.813, 0.1437, 0.7343], ["Be", 0.2104, 0.3835, 0.6939], ["O", 0.53, 0.6705, 0.7082], ["O", 0.2028, 0.3884, 0.7622], ["Be", 0.7422, 0.745, 0.8493], ["Be", 0.1505, 0.6361, 0.8843], ["O", 0.7025, 0.8648, 0.8626], ["Be", 0.3064, 0.4001, 0.8795], ["O", 0.8074, 0.6703, 0.9643], ["O", 0.6701, 0.8258, 0.9644], ["O", 0.2336, 0.2614, 0.707], ["O", 0.4222, 0.08, 0.7119], ["Be", 0.0604, 0.8671, 0.6789], ["Be", 0.6309, 0.9588, 0.8538], ["Be", 0.5279, 0.4917, 0.8368], ["O", 0.6929, 0.8725, 0.6661], ["O", 0.6212, 0.2969, 0.6668], ["Be", 0.0091, 0.95, 0.9275], ["Be", 0.6825, 0.7916, 0.6985], ["O", 0.9995, 0.1995, 0.7983], ["Be", 0.6635, 0.5271, 0.9508], ["Be", 0.3907, 0.707, 0.7919], ["O", 0.1708, 0.8066, 0.9633], ["O", 0.4219, 0.3397, 0.7687], ["Be", 0.9149, 0.4643, 0.7937], ["Be", 0.4026, 0.2395, 0.7983], ["Be", 0.8057, 0.3508, 0.8802], ["Be", 0.3349, 0.8174, 0.7504], ["O", 0.3437, 0.7006, 0.6642], ["O", 0.5043, 0.1446, 0.7994], ["Be", 0.167, 0.6505, 0.9532], ["O", 0.2971, 0.6365, 0.9647], ["O", 0.4914, 0.9592, 0.8653], ["O", 0.6675, 0.0146, 0.713], ["Be", 0.6405, 0.9399, 0.7733], ["O", 0.6775, 0.3384, 0.7562], ["Be", 0.6858, 0.3208, 0.9303], ["O", 0.9264, 0.9598, 0.8225], ["Be", 0.1847, 0.3762, 0.9317], ["Be", 0.3565, 0.4425, 0.7749], ["Be", 0.3623, 0.2703, 0.7345], ["O", 0.7129, 0.84, 0.7765], ["Be", 0.1166, 0.1564, 0.7302], ["O", 0.7539, 0.08, 0.8325], ["Be", 0.961, 0.8585, 0.7331], ["Be", 0.8114, 0.8204, 0.9534], ["O", 0.1756, 0.0335, 0.8643], ["O", 0.6685, 0.5941, 0.7629], ["O", 0.0841, 0.7026, 0.8639], ["Be", 0.6678, 0.227, 0.7801], ["Be", 0.7867, 0.9542, 0.8976], ["O", 0.897, 0.6946, 0.6643], ["O", 0.0492, 0.0103, 0.6639], ["Be", 0.3956, 0.978, 0.7891], ["O", 0.9616, 0.471, 0.6656], ["Be", 0.7938, 0.2503, 0.8406], ["Be", 0.2578, 0.226, 0.9397], ["O", 0.9896, 0.8943, 0.7682], ["O", 0.0636, 0.8461, 0.9107], ["O", 0.3307, 0.1634, 0.662], ["Be", 0.0621, 0.1087, 0.8122], ["Be", 0.7581, 0.6903, 0.9023], ["Be", 0.2198, 0.0111, 0.8333], ["O", 0.836, 0.7107, 0.8714], ["Be", 0.4856, 0.0384, 0.8953], ["Be", 0.9475, 0.3936, 0.9334], ["O", 0.9768, 0.1522, 0.7386], ["O", 0.3287, 0.3929, 0.9162], ["Be", 0.6107, 0.6484, 0.7909], ["Be", 0.8501, 0.0079, 0.8478], ["Be", 0.5127, 0.5218, 0.6986], ["Be", 0.4525, 0.1351, 0.6782], ["O", 0.2671, 0.894, 0.824], ["O", 0.4859, 0.336, 0.8267], ["Be", 0.8977, 0.5662, 0.6818], ["Be", 0.9925, 0.7594, 0.8801], ["O", 0.2467, 0.657, 0.7633], ["Be", 0.874, 0.8943, 0.79], ["Be", 0.8811, 0.3147, 0.6842], ["Be", 0.4836, 0.5374, 0.9272], ["Be", 0.6618, 0.0818, 0.9405], ["O", 0.3765, 0.8229, 0.7133], ["Be", 0.1926, 0.8353, 0.9271], ["O", 0.475, 0.9966, 0.6634], ["O", 0.9714, 0.9591, 0.9628], ["O", 0.4997, 0.4974, 0.6644], ["Be", 0.725, 0.0232, 0.6811], ["Be", 0.5077, 0.9899, 0.7121], ["Be", 0.1222, 0.7265, 0.8299], ["O", 0.8513, 0.2901, 0.7173], ["Be", 0.1015, 0.1282, 0.8799], ["O", 0.0928, 0.8852, 0.7132], ["Be", 0.0925, 0.618, 0.7733], ["O", 0.6659, 0.3732, 0.9621], ["Be", 0.0194, 0.2863, 0.8812], ["O", 0.1606, 0.3111, 0.6617], ["O", 0.3814, 0.7301, 0.8276], ["Be", 0.383, 0.6741, 0.7002], ["O", 0.2124, 0.1003, 0.8046], ["O", 0.4438, 0.5967, 0.7858], ["O", 0.921, 0.3312, 0.8635], ["O", 0.2461, 0.5225, 0.7098], ["O", 0.6384, 0.5517, 0.9165], ["O", 0.147, 0.1045, 0.9162], ["O", 0.5025, 0.0075, 0.9626], ["O", 0.6568, 0.6365, 0.824], ["O", 0.0121, 0.5064, 0.962], ["Be", 0.8276, 0.4077, 0.7362], ["Be", 0.0524, 0.2567, 0.7666], ["Be", 0.1942, 0.1763, 0.6746], ["O", 0.5109, 0.508, 0.964], ["O", 0.579, 0.1648, 0.9198], ["O", 0.0392, 0.6163, 0.8059], ["Be", 0.1623, 0.9969, 0.773], ["O", 0.2217, 0.1111, 0.7451], ["Be", 0.3346, 0.6647, 0.9089], ["O", 0.1598, 0.2844, 0.8679], ["O", 0.4246, 0.5104, 0.8574], ["O", 0.5194, 0.3958, 0.7165], ["Be", 0.4301, 0.0848, 0.942], ["Be", 0.7156, 0.738, 0.7485], ["O", 0.4783, 0.6841, 0.9193], ["Be", 0.3268, 0.8348, 0.6775], ["O", 0.1851, 0.8389, 0.6632], ["O", 0.828, 0.3999, 0.9136], ["Be", 0.5938, 0.8245, 0.9334], ["Be", 0.5673, 0.2553, 0.8323], ["O", 0.6659, 0.9732, 0.9167], ["O", 0.8068, 0.8122, 0.7196], ["Be", 0.2585, 0.9947, 0.7288], ["Be", 0.6438, 0.3889, 0.6983], ["O", 0.2008, 0.6938, 0.9178], ["O", 0.805, 0.1813, 0.9605], ["O", 0.8291, 0.1697, 0.664], ["O", 0.672, 0.2732, 0.8574], ["O", 0.9279, 0.0787, 0.8799], ["Be", 0.8367, 0.1669, 0.8002], ["O", 0.7989, 0.4957, 0.7079]]}, "definitions": "The barrier for holes is the channel's valence edge less the insulator's, and that for electrons is the insulator's conduction edge less the channel's. By our own rule, the glass's valence edge passes over one filled level for every 20 anions, which in oxides usually puts it 0.2 to 0.7 eV under the highest, and with nitrogen can put it further. Its conduction edge passes over up to as many empty levels that are spread over fewer than ten atoms.", "run_times": ["r²SCAN and HSE06 on the channel's crystal (8 atoms): 8 s on 16 vCPUs (Intel Xeon).", "melt, quench and vibrations of the glass with PET-MAD, 6 runs (152 atoms): 3,662 to 5,825 s each on 4 vCPUs (AMD EPYC).", "r²SCAN relaxation of the glass in the DFT code, 6 runs (152 atoms): 61 to 230 s each on 16 vCPUs (AMD EPYC, Intel Xeon).", "levels of the glass in the DFT code, once with HSE06 and twice with dielectric-dependent PBE0, 6 runs (152 atoms): 126 to 235 s each on 16 vCPUs (AMD EPYC, Intel Xeon).", "melt and quench of the insulator on the channel with PET-MAD, 10 runs (322 atoms): 1,888 to 2,488 s each on 16 vCPUs (AMD EPYC).", "r²SCAN relaxation of the stack in the DFT code, 10 runs (418 atoms): 136 to 324 s each on 16 vCPUs (AMD EPYC)."]}